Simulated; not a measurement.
{"formula": "NbVPd14", "space_group": "P4/mmm", "property": "Bader charges", "method": {"name": "r²SCAN, with Bader's analysis of the density", "program": "our DFT code", "known_error": "In our tests on over 100 crystals, our DFT code's and VASP's mean charges of an element differed by 0.01 e in the median, and by about 0.3 e at most, in perchlorates, where our DFT code's match a calculation with all the electrons."}, "notes": ["Sites are numbered by element in the order of the structure's list, and are given only where an element's atoms differ by 0.05 e or more.", "A Bader charge is not an oxidation state: in a salt it's usually smaller, and in an alloy it also counts how the atoms share the space.", "Our own script averages the atoms' charges, and gives any maximum of the density on a bond between two like atoms of a non-metal or metalloid to those atoms.", "Electrons between the atoms, as in an electride, count as an atom's unless the density has a maximum there.", "The remaining notes are on the crystal's structure and ground state.", "r²SCAN can give a metal moments that are too large, or that the real one lacks, and can choose the wrong order."], "structure": {"cell": {"a": 5.534, "c": 7.798}, "sites": [["Nb", "1a", 0, 0, 0], ["V", "1c", 0.5, 0.5, 0], ["Pd", "1b", 0, 0, 0.5], ["Pd", "1d", 0.5, 0.5, 0.5], ["Pd", "2e", 0, 0.5, 0.5], ["Pd", "2f", 0, 0.5, 0], ["Pd", "8r", 0.251, 0.251, 0.2418]], "relaxed_in": "r²SCAN", "starting_structure": "a calculated one from the Alexandria database"}, "values": {"mean_charges_e": {"Nb": 1.58, "V": 1.33, "Pd": -0.21}, "charges_of_unlike_sites_e": {"Pd1": -0.05, "Pd2": -0.08, "Pd3": -0.06, "Pd4": -0.36, "Pd5": -0.24}, "mean_basin_volumes_Å3": {"Nb": 12.2, "V": 9.9, "Pd": 15.5}}, "ground_state": {"method": "r²SCAN", "program": "our DFT code", "energy_above_hull_meV_per_atom": 31, "magnetic_order": "antiferromagnetic"}, "run_times": {"this_property": ["Our DFT code, r²SCAN single point with Bader charges, 2 runs (32 atoms, 432 k-points, spin-polarised): 6.0 to 8.7 min each on 16 vCPUs (Intel Xeon)."]}}